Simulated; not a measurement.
{"formula": "BaGa2Si2", "space_group": "Pnma", "property": "band gap", "method": {"name": "HSE06, without phonons or spin–orbit coupling", "program": "dft", "known_error": "In our tests HSE06 closed several narrow gaps, of up to 0.3 eV, and an optical one of 0.75 eV. A zero can also be false where the real crystal has a lower symmetry."}, "structure": {"cell": {"a": 9.992, "b": 4.26, "c": 10.722}, "sites": [["Ba", "4c", 0.2485, 0.25, 0.1676], ["Ga", "4c", 0.0379, 0.25, 0.8679], ["Ga", "4c", 0.1157, 0.25, 0.4493], ["Si", "4c", 0.3696, 0.25, 0.4535], ["Si", "4c", 0.4722, 0.25, 0.8551]], "relaxed_in": "r²SCAN", "starting_structure": "a guess, made by putting other elements into another crystal's structure, and relaxing or resizing it with learned potentials"}, "values": {"band_gap_eV": 0.0}, "ground_state": {"method": "r²SCAN", "program": "dft", "energy_above_hull_meV_per_atom": 7, "band_gap_eV": 0.0, "magnetic_order": "none"}, "notes_on_the_results": {"notes": ["The valence and conduction bands overlap, by at least 0.24 eV."]}, "run_times": {"this_property": ["HSE06 single point with band energies (20 atoms, 32 k-points, bands at 5 k-points): 27 s on 32 vCPUs (Intel Xeon)."]}}